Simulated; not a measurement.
{"material": "amorphous SiO₂/largely crystalline HfO₂ with an oxide layer of 75% Ce and 25% Eu", "family": "dipole layers between amorphous silica and largely crystalline hafnia", "design": {"dopant": "Eu", "codopant": "Ce", "share": 75}, "added_cations_1e14_per_cm2": {"Ce": 5.44, "Eu": 1.81}, "method": "Learned potentials made this structure. NEP89 quenched the two films, and PET-MAD relaxed them, and then, with every mass set to 25 u, melted the middle of the stack at 5000 K, held it at 3200 K for 4.5 ps, cooled it to 1400 K in 9 ps and then to 100 K, and relaxed it. r²SCAN in VASP at 420 eV (PAW, Γ point, dipole correction) then relaxed it for up to 12 steps, towards 0.12 eV/Å. Atoms tagged 0 stayed where the potentials put them, and those tagged 2 moved as one body. A threshold shift is the vacuum step of a blank, which is the same stack with a layer of HfO₂, less this stack's. The learned potential is poor for open 4f shells, so it melted Y in place of Eu, and only the DFT relaxation tells the two apart. There Eu is trivalent, with its 4f electrons held in the core, so their levels are left out of the gap. Our DFT code has no PAW file of Eu, Gd or Yb with 4f in the core, so VASP calculated these cells. The undoped ones are our DFT code's.", "check_against_measurements": "This method missed its check: for six elements, differences between mean shifts were 0.32 V off, where 0.25 was allowed and predicting no change gives 0.44. That supports a large change's direction, and not its size. The other quantities are unchecked. No measured shift was compared for Ce. No measured shift was compared for Eu.", "limits": "There is no silicon channel, gate metal or fixed charge, and the layer was put at the interface by hand. The potentials have no explicit long-range electrostatics. PET-MAD's energies favour large dipoles more than r²SCAN's do, so it probably exaggerates differences between layers. The slab's free faces can set its gap. The melt's height is fixed by an assumed volume for each oxide, which the added thickness mostly repeats.", "note": "This is one small glass. Its step scatters from glass to glass by 0.6 to 1.2 V, depending on the layer, so only the mean of many is a prediction. A state's shares are of its weight inside VASP's PAW spheres, and another division would give other shares.", "zero_of_the_shifts": "The blank only adds HfO₂ to HfO₂, which should shift nothing, yet its vacuum step lies 0.26 ± 0.05 V from that of the stack with no layer, for an unknown cause. So the zero of these shifts is unsure by about that much, and those from the blank were mostly more negative than the measured ones.", "threshold_shift_of_all_cells_V": {"mean": -0.483, "standard_error": 0.062, "cells": 123, "mean_from_the_stack_with_no_layer": -0.203}, "r2SCAN": {"vacuum_step_hafnia_less_silica_eV": -1.111, "slab_gap_eV": 1.01, "highest_filled_state_shares": {"O": 0.88, "Si": 0.0, "Hf": 0.05, "Ce": 0.06, "Eu": 0.01}, "lowest_empty_state_shares": {"O": 0.01, "Si": 0.0, "Hf": 0.0, "Ce": 0.99, "Eu": 0.0}, "threshold_shift_V": -0.449, "largest_force_left_eV_per_angstrom": 0.342, "dopants": {"Ce": {"effective_coordination_number": 4.68, "oxygen_bond_angstrom": 2.215, "share_of_its_oxygens_on_Si": 0.15, "share_of_its_oxygens_on_Hf": 0.73}, "Eu": {"effective_coordination_number": 5.54, "oxygen_bond_angstrom": 2.33, "share_of_its_oxygens_on_Si": 0.33, "share_of_its_oxygens_on_Hf": 0.5}}, "Si_O_Si_bridges": 45, "oxygens_on_one_Si": 6, "O_O_bonds": 0}, "structure_from_the_learned_potentials": {"cell_angstrom": [10.5, 10.5, 30.0], "elements": "O O Si O O O O Si Si O O Si O O O Si O O Si Si Si O O Si O O O Si O O Si Si O O O O O Si Si O O O Si Si O O Si O O Si O O O O O O O O O Si O Si Si O O O O Si Si O O Si O Hf O Hf O Hf Hf O O Hf Hf O O O O Hf O O O O O O O Hf O Hf O Hf O Hf O O Hf O O Hf O O O Hf O Hf O O O O O Hf O O O Hf O O O O Hf Hf O Hf Hf Hf O O O Hf O O O O O Hf O Ce O Ce O Ce Ce Ce O O O Eu O O O O O O Eu O O O Ce", "tags": "01110100010100111001001000001100110001001010111011101010000110101111011111221112112122221122211211111212211122222222111112111212122112122221122211111111111111111111111", "positions_angstrom": [[2.293, 9.936, 7.472], [7.648, 0.586, 10.497], [7.917, 0.375, 12.094], [2.52, 5.93, 10.708], [10.026, 10.475, 7.677], [5.819, 9.169, 16.912], [7.614, 9.796, 6.368], [3.198, 8.731, 6.877], [0.568, 2.601, 8.945], [4.235, 8.613, 12.717], [9.346, 1.275, 5.58], [4.045, 10.099, 11.894], [1.461, 1.271, 8.952], [9.196, 4.045, 5.711], [5.562, 3.454, 13.022], [6.392, 6.379, 10.036], [8.158, 9.274, 12.261], [6.15, 9.936, 8.524], [1.002, 10.329, 8.371], [5.067, 4.459, 11.886], [3.392, 6.002, 7.753], [3.493, 7.612, 8.03], [5.547, 3.657, 17.875], [0.441, 7.893, 6.077], [5.853, 1.203, 6.562], [0.282, 7.858, 7.719], [1.754, 5.787, 7.82], [6.083, 5.442, 7.019], [5.177, 7.312, 10.622], [5.258, 0.151, 10.979], [0.398, 6.431, 8.529], [9.341, 2.633, 6.5], [6.225, 4.956, 10.844], [3.836, 3.74, 11.106], [2.081, 8.043, 5.805], [0.166, 2.857, 7.403], [4.703, 9.292, 6.396], [2.897, 4.494, 10.028], [6.062, 10.117, 6.907], [10.09, 9.16, 5.496], [8.447, 5.082, 18.603], [6.029, 2.026, 9.023], [5.068, 7.301, 12.243], [9.2, 10.286, 6.272], [1.304, 8.14, 11.88], [1.567, 3.755, 9.524], [1.438, 9.546, 11.042], [9.614, 5.577, 7.933], [0.952, 0.357, 11.835], [6.842, 2.633, 13.754], [10.157, 2.362, 10.312], [6.267, 6.156, 8.462], [0.684, 9.387, 9.652], [4.55, 5.86, 6.552], [2.996, 9.712, 10.727], [10.116, 6.56, 5.565], [7.469, 5.895, 6.246], [5.995, 3.833, 7.023], [8.076, 2.392, 7.48], [6.229, 0.547, 9.738], [9.229, 1.185, 12.471], [9.087, 5.544, 6.357], [0.061, 1.774, 11.816], [3.85, 4.76, 8.723], [1.038, 5.87, 12.89], [9.084, 6.752, 12.746], [7.717, 7.184, 10.517], [1.183, 6.534, 11.437], [6.465, 2.39, 7.505], [4.534, 5.823, 12.685], [0.196, 6.502, 10.122], [7.999, 7.657, 12.073], [6.733, 4.533, 20.693], [6.788, 8.786, 18.753], [4.69, 0.555, 22.495], [8.182, 1.816, 24.074], [8.694, 2.31, 18.329], [2.487, 6.199, 17.141], [0.662, 8.644, 19.687], [6.428, 2.968, 24.503], [4.009, 5.945, 18.539], [7.127, 3.444, 18.989], [9.928, 4.402, 22.971], [2.121, 7.3, 20.102], [4.689, 5.804, 22.489], [9.935, 0.526, 24.448], [1.178, 0.56, 22.49], [4.684, 7.064, 24.071], [2.807, 9.94, 20.869], [6.579, 1.819, 20.045], [9.937, 8.217, 24.501], [8.185, 8.532, 22.687], [4.687, 8.531, 22.682], [6.524, 9.885, 20.788], [6.624, 7.217, 20.066], [4.683, 1.817, 24.074], [7.874, 7.52, 17.628], [1.011, 5.521, 20.334], [8.769, 6.496, 15.414], [9.582, 6.297, 17.223], [1.009, 9.55, 14.877], [1.179, 1.817, 24.072], [3.012, 4.116, 16.877], [1.179, 3.284, 22.681], [1.181, 7.068, 24.067], [3.231, 1.978, 20.598], [0.828, 6.598, 15.847], [10.386, 2.974, 17.54], [6.438, 0.526, 24.445], [4.682, 3.278, 22.679], [2.931, 5.775, 24.433], [9.935, 9.654, 22.974], [8.178, 5.81, 22.49], [2.93, 4.398, 22.968], [8.179, 3.283, 22.683], [1.173, 5.808, 22.487], [9.923, 4.371, 16.266], [2.88, 4.755, 20.764], [6.551, 7.445, 12.91], [8.224, 5.995, 20.414], [0.335, 1.538, 16.278], [2.932, 8.214, 24.499], [0.978, 10.468, 18.795], [4.622, 0.343, 20.343], [9.944, 1.829, 20.677], [6.432, 5.775, 24.447], [4.684, 9.002, 19.217], [6.432, 8.216, 24.504], [3.977, 9.819, 17.276], [6.438, 9.65, 22.976], [8.19, 0.559, 22.492], [1.279, 1.167, 20.405], [8.344, 0.744, 20.322], [6.43, 4.401, 22.973], [8.446, 9.441, 15.519], [9.93, 2.968, 24.501], [2.932, 0.525, 24.441], [8.184, 7.064, 24.075], [2.931, 2.966, 24.499], [9.971, 7.048, 20.259], [9.848, 4.59, 20.913], [1.184, 8.534, 22.677], [9.928, 5.776, 24.443], [2.935, 9.65, 22.974], [3.479, 0.564, 13.019], [1.928, 7.641, 14.43], [4.212, 0.978, 18.463], [7.195, 7.925, 15.448], [3.337, 6.277, 15.28], [3.528, 3.277, 18.874], [4.994, 4.36, 15.67], [1.859, 1.035, 14.446], [8.326, 10.071, 18.675], [9.968, 9.742, 20.897], [6.239, 2.637, 15.258], [9.68, 4.984, 14.024], [0.794, 2.666, 12.934], [10.497, 8.104, 17.876], [0.875, 5.44, 18.297], [1.352, 2.787, 18.972], [8.149, 3.54, 13.597], [2.807, 8.23, 17.046], [10.037, 10.014, 16.86], [3.255, 0.54, 15.853], [6.848, 1.11, 13.092], [6.109, 5.934, 15.715], [4.31, 6.86, 20.329]]}, "structure_after_r2SCAN": {"cell_angstrom": [10.5, 10.5, 30.0], "elements": "O O Si O O O O Si Si O O Si O O O Si O O Si Si Si O O Si O O O Si O O Si Si O O O O O Si Si O O O Si Si O O Si O O Si O O O O O O O O O Si O Si Si O O O O Si Si O O Si O Hf O Hf O Hf Hf O O Hf Hf O O O O Hf O O O O O O O Hf O Hf O Hf O Hf O O Hf O O Hf O O O Hf O Hf O O O O O Hf O O O Hf O O O O Hf Hf O Hf Hf Hf O O O Hf O O O O O Hf O Ce O Ce O Ce Ce Ce O O O Eu O O O O O O Eu O O O Ce", "tags": "01110100010100111001001000001100110001001010111011101010000110101111011111221112112122221122211211111212211122222222111112111212122112122221122211111111111111111111111", "positions_angstrom": [[2.293, 9.936, 7.472], [7.745, 0.598, 10.406], [7.962, 0.346, 12.006], [2.561, 6.01, 10.595], [10.026, 10.475, 7.677], [6.059, 8.882, 16.671], [7.614, 9.796, 6.368], [3.198, 8.731, 6.877], [0.568, 2.601, 8.945], [4.402, 8.675, 12.725], [9.346, 1.275, 5.58], [4.158, 10.126, 11.864], [1.461, 1.271, 8.952], [9.196, 4.045, 5.711], [5.534, 3.512, 13.036], [6.418, 6.38, 10.015], [8.108, 9.237, 12.142], [6.15, 9.936, 8.524], [1.002, 10.329, 8.371], [5.021, 4.518, 11.899], [3.392, 6.002, 7.753], [3.493, 7.612, 8.03], [5.713, 3.253, 17.741], [0.441, 7.893, 6.077], [5.853, 1.203, 6.562], [0.282, 7.858, 7.719], [1.754, 5.787, 7.82], [6.083, 5.442, 7.019], [5.25, 7.393, 10.567], [5.367, 0.141, 10.953], [0.398, 6.431, 8.529], [9.341, 2.633, 6.5], [6.175, 4.983, 10.841], [3.779, 3.784, 11.148], [2.081, 8.043, 5.805], [0.166, 2.857, 7.403], [4.703, 9.292, 6.396], [2.884, 4.517, 10.018], [6.062, 10.117, 6.907], [10.09, 9.16, 5.496], [8.64, 4.69, 18.344], [6.029, 2.026, 9.023], [5.157, 7.343, 12.18], [9.2, 10.286, 6.272], [1.397, 8.177, 11.878], [1.553, 3.766, 9.535], [1.528, 9.582, 11.043], [9.614, 5.577, 7.933], [1.106, 0.435, 11.816], [6.92, 2.674, 13.555], [10.156, 2.346, 10.31], [6.267, 6.156, 8.462], [0.736, 9.403, 9.673], [4.55, 5.86, 6.552], [3.093, 9.698, 10.723], [10.116, 6.56, 5.565], [7.469, 5.895, 6.246], [5.995, 3.833, 7.023], [8.076, 2.392, 7.48], [6.296, 0.556, 9.707], [9.329, 1.007, 12.458], [9.087, 5.544, 6.357], [0.079, 1.774, 11.813], [3.85, 4.76, 8.723], [1.213, 5.854, 12.805], [9.244, 6.792, 12.617], [7.802, 7.123, 10.401], [1.249, 6.6, 11.387], [6.465, 2.39, 7.505], [4.491, 5.925, 12.623], [0.213, 6.527, 10.119], [8.113, 7.621, 11.932], [6.965, 4.134, 20.414], [6.983, 8.412, 18.49], [4.912, 0.088, 22.19], [8.404, 1.35, 23.769], [8.951, 1.945, 18.038], [2.6, 5.907, 17.12], [0.951, 8.226, 19.432], [6.65, 2.501, 24.198], [4.474, 5.672, 18.096], [7.36, 3.024, 18.735], [10.15, 3.935, 22.667], [2.357, 6.697, 19.356], [4.911, 5.337, 22.185], [10.156, 0.059, 24.143], [1.4, 0.093, 22.186], [4.906, 6.597, 23.766], [3.019, 9.334, 20.586], [6.811, 1.426, 19.791], [10.159, 7.75, 24.196], [8.407, 8.066, 22.383], [4.908, 8.064, 22.378], [6.713, 9.454, 20.504], [6.847, 6.814, 19.81], [4.904, 1.35, 23.769], [8.091, 7.17, 17.418], [1.203, 5.022, 20.044], [9.019, 6.299, 15.19], [9.738, 5.992, 16.977], [1.213, 9.359, 14.732], [1.401, 1.35, 23.768], [3.1, 3.795, 16.852], [1.4, 2.817, 22.376], [1.403, 6.6, 23.763], [3.383, 1.43, 20.385], [1.034, 6.277, 15.754], [10.577, 2.839, 17.37], [6.66, 0.059, 24.141], [4.903, 2.811, 22.374], [3.153, 5.308, 24.128], [10.156, 9.187, 22.67], [8.399, 5.343, 22.186], [3.152, 3.93, 22.664], [8.401, 2.816, 22.378], [1.395, 5.341, 22.183], [10.001, 4.081, 15.987], [3.133, 4.346, 20.429], [6.671, 7.322, 12.779], [8.456, 5.598, 20.146], [0.666, 1.383, 16.154], [3.154, 7.748, 24.194], [1.262, 10.078, 18.584], [4.775, -0.166, 20.101], [10.07, 1.426, 20.46], [6.654, 5.308, 24.142], [4.878, 8.549, 18.936], [6.654, 7.749, 24.2], [4.208, 9.461, 17.02], [6.659, 9.183, 22.672], [8.412, 0.092, 22.188], [1.385, 0.763, 20.181], [8.503, 0.332, 20.096], [6.652, 3.934, 22.669], [8.657, 9.307, 15.269], [10.151, 2.501, 24.196], [3.154, 0.058, 24.136], [8.405, 6.597, 23.77], [3.152, 2.499, 24.194], [10.259, 6.606, 20.028], [10.033, 4.147, 20.612], [1.406, 8.067, 22.372], [10.15, 5.309, 24.138], [3.157, 9.183, 22.669], [3.612, 0.661, 12.933], [2.154, 7.411, 14.425], [4.439, 0.556, 18.242], [7.45, 7.733, 15.152], [3.49, 5.876, 15.266], [3.698, 2.75, 18.661], [5.167, 4.271, 15.688], [1.981, 0.884, 14.369], [8.49, 9.707, 18.442], [10.224, 9.333, 20.6], [6.582, 2.696, 15.134], [9.873, 4.741, 13.766], [0.716, 2.732, 12.932], [10.703, 7.784, 17.673], [0.923, 4.911, 18.025], [1.474, 2.48, 18.913], [8.181, 3.532, 13.103], [2.986, 7.928, 16.702], [10.174, 9.845, 16.734], [3.471, 0.171, 15.649], [6.876, 1.139, 12.938], [6.282, 5.869, 15.392], [4.609, 6.379, 19.99]]}, "run_times": ["melt and quench of 2 cells with the learned potential PET-MAD, 64 runs (167 atoms): 2,068 to 5,262 s each on 4 vCPUs (AMD EPYC, Intel Xeon).", "r²SCAN relaxation in VASP, 128 runs (167 atoms): 1,281 to 13,931 s each on 16 vCPUs (AMD EPYC, Intel Xeon).", "HSE06 single point in VASP, 4 runs (167 atoms): 1,666 to 3,541 s each on 16 vCPUs (AMD EPYC, Intel Xeon)."]}